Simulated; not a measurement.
{"formula": "C26H10F8", "space_group": "P-1", "property": "electric field gradients and quadrupole couplings", "method": {"name": "r²SCAN+rVV10", "program": "dft", "known_error": "In our tests on 74 crystals, 83 quadrupole couplings of various elements lay typically 10% from the measured ones, and within 25% four times in five, though small ones can be far off."}, "notes": ["The gradients are for atoms at rest. Vzz is the tensor's principal value of largest size. A coupling is the size of eQVzz/h, for the isotope's tabulated quadrupole moment Q (Stone, IAEA, INDC(NDS)-0833, 2021). A site's number counts its element's sites in the structure's order.", "Our tests had no ²H. Where water or a CH₃, NH₃ or NH₄ group turns, a measured coupling is an average, and can be far smaller.", "The remaining notes are on the crystal's structure and ground state.", "In a crystal of molecules, the gap in r²SCAN+rVV10 was typically 35 to 45% narrower than by G₀W₀ in our tests."], "structure": {"cell": {"a": 6.583, "b": 8.88, "c": 9.266, "alpha": 107.41, "beta": 104.52, "gamma": 108.72}, "sites": [["C", "2i", 0.0089, 0.06, 0.4617], ["C", "2i", 0.0715, 0.0072, 0.7105], ["C", "2i", 0.1066, 0.2397, 0.5627], ["C", "2i", 0.1674, 0.1831, 0.8045], ["C", "2i", 0.1853, 0.2997, 0.7296], ["C", "2i", 0.2758, 0.6954, 0.1603], ["C", "2i", 0.2785, 0.7964, 0.0708], ["C", "2i", 0.3629, 0.7738, 0.3317], ["C", "2i", 0.3622, 0.6744, 0.4277], ["C", "2i", 0.3689, 0.977, 0.1496], ["C", "2i", 0.4472, 0.7533, 0.5941], ["C", "2i", 0.4556, 0.9589, 0.4134], ["C", "2i", 0.4588, 0.0612, 0.3208], ["H", "2i", 0.2071, 0.5544, 0.0981], ["H", "2i", 0.2096, 0.7338, 0.9382], ["H", "2i", 0.2912, 0.5333, 0.3646], ["H", "2i", 0.3696, 0.0547, 0.079], ["H", "2i", 0.4444, 0.6761, 0.6655], ["F", "2i", 0.0547, 0.9001, 0.7864], ["F", "2i", 0.1266, 0.3571, 0.4986], ["F", "2i", 0.2442, 0.2459, 0.9671], ["F", "2i", 0.2808, 0.4703, 0.8233]], "relaxed_in": "r²SCAN+rVV10", "starting_structure": "a measured one from the Crystallography Open Database"}, "values": {"sites": {"C1": {"Vzz_1e21_V_per_m2": 0.86, "asymmetry": 0.19}, "C2": {"Vzz_1e21_V_per_m2": 4.09, "asymmetry": 0.48}, "C3": {"Vzz_1e21_V_per_m2": 4.08, "asymmetry": 0.48}, "C4": {"Vzz_1e21_V_per_m2": 4.16, "asymmetry": 0.51}, "C5": {"Vzz_1e21_V_per_m2": 4.22, "asymmetry": 0.5}, "C6": {"Vzz_1e21_V_per_m2": 2.71, "asymmetry": 0.19}, "C7": {"Vzz_1e21_V_per_m2": 3.08, "asymmetry": 0.09}, "C8": {"Vzz_1e21_V_per_m2": 2.87, "asymmetry": 0.14}, "C9": {"Vzz_1e21_V_per_m2": 2.82, "asymmetry": 0.36}, "C10": {"Vzz_1e21_V_per_m2": 2.87, "asymmetry": 0.13}, "C11": {"Vzz_1e21_V_per_m2": 2.87, "asymmetry": 0.34}, "C12": {"Vzz_1e21_V_per_m2": 2.62, "asymmetry": 0.01}, "C13": {"Vzz_1e21_V_per_m2": 2.9, "asymmetry": 0.16}, "H1": {"Vzz_1e21_V_per_m2": 2.86, "asymmetry": 0.07, "Vzz_axis": "towards a neighbouring C", "isotope": "2H", "quadrupole_coupling_size_MHz": 0.197, "highest_NQR_line_MHz": 0.152}, "H2": {"Vzz_1e21_V_per_m2": 2.89, "asymmetry": 0.05, "Vzz_axis": "towards a neighbouring C", "isotope": "2H", "quadrupole_coupling_size_MHz": 0.199, "highest_NQR_line_MHz": 0.152}, "H3": {"Vzz_1e21_V_per_m2": 2.86, "asymmetry": 0.06, "Vzz_axis": "towards a neighbouring C", "isotope": "2H", "quadrupole_coupling_size_MHz": 0.197, "highest_NQR_line_MHz": 0.151}, "H4": {"Vzz_1e21_V_per_m2": 2.87, "asymmetry": 0.07, "Vzz_axis": "towards a neighbouring C", "isotope": "2H", "quadrupole_coupling_size_MHz": 0.199, "highest_NQR_line_MHz": 0.152}, "H5": {"Vzz_1e21_V_per_m2": 2.86, "asymmetry": 0.06, "Vzz_axis": "towards a neighbouring C", "isotope": "2H", "quadrupole_coupling_size_MHz": 0.198, "highest_NQR_line_MHz": 0.152}, "F1": {"Vzz_1e21_V_per_m2": 28.9, "asymmetry": 0.16}, "F2": {"Vzz_1e21_V_per_m2": 29.0, "asymmetry": 0.15}, "F3": {"Vzz_1e21_V_per_m2": 29.0, "asymmetry": 0.13}, "F4": {"Vzz_1e21_V_per_m2": 28.7, "asymmetry": 0.15}}}, "ground_state": {"method": "r²SCAN+rVV10", "program": "dft", "energy_above_hull_meV_per_atom": 293, "magnetic_order": "none"}, "notes_on_the_results": {"notes": ["The remaining notes are on the crystal's structure and ground state.", "Its volume ends 5% smaller than in the measured structure from which it began. The calculation leaves out thermal and zero-point expansion."]}, "run_times": {"this_property": ["r²SCAN+rVV10 single point with electric field gradients (44 atoms, 96 k-points): 20 s on 16 vCPUs (Intel Xeon)."]}}